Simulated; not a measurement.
{"formula": "RbBe2P3O10", "space_group": "C2/c", "property": "point defect", "of": {"defect": "Ga on Be's site"}, "method": {"name": "HSE06 supercell at one k-point, with the atoms held where r²SCAN left them after a search in PBEsol, and corrected for its size", "program": "VASP 6.6.1, with our DFT code for the band gap and the permittivities, and pydefect 0.10.1 for the correction"}, "notes": ["Charges from +1 to −1 were calculated, in a supercell of 128 atoms whose images lie 12.2 Å apart. There, at one mean-value k-point, away from Γ, VASP relaxed twelve defect structures with PBEsol, and then, with r²SCAN, the best at each charge that the defect held. A relaxation stops, often at its first step in the second functional, once it is predicted to gain under 4 meV more in the first or 8 meV in the second, and that gain is counted. One that runs out of steps may have up to 50 meV left. The size correction (after Kumagai and Oba) uses a static permittivity of 4.7 to 6.1 by axis.", "Only the nearest neighbours are listed, so longer bonds may be left out.", "The remaining notes are on the crystal's structure and ground state.", "The gap in r²SCAN is typically 20 to 30% too narrow, by our tests."], "caution": "Some of these results are doubtful; see the notes after them.", "values": {"host_band_gap_eV": 7.6, "stable_charges": [1, -1], "transition_levels": [{"charges": "+1/-1", "above_valence_band_eV": 5.19, "below_conduction_band_eV": 2.41}]}, "structure": {"cell": {"a": 12.213, "b": 8.715, "c": 8.956, "beta": 117.4}, "sites": [["Rb", "4e", 0, 0.2001, 0.25], ["Be", "8f", 0.2438, 0.0438, 0.0623], ["P", "4e", 0, 0.6188, 0.25], ["P", "8f", 0.1828, 0.1849, 0.7467], ["O", "8f", 0.0486, 0.2709, 0.6523], ["O", "8f", 0.106, 0.4727, 0.8763], ["O", "8f", 0.1707, 0.0675, 0.8625], ["O", "8f", 0.1955, 0.115, 0.6018], ["O", "8f", 0.2246, 0.1893, 0.1629]], "relaxed_in": "r²SCAN", "starting_structure": "a measured one from the Crystallography Open Database"}, "ground_state": {"method": "r²SCAN", "program": "our DFT code", "energy_above_hull_meV_per_atom": 0, "magnetic_order": "none"}, "notes_on_the_results": {"notes": ["VASP then ran HSE06 on three of the defect's structures and on the perfect cell, with the atoms held. Those are the states that were stable in r²SCAN or might become so, and the hybrid hasn't tested any other charge. The valence-band top is the perfect cell's highest level, moved by r²SCAN's step from its k-point to the true top, and the gap of 7.6 eV is HSE06's by our DFT code.", "As the Fermi level rises through the gap, the defect's charge goes from +1 to −1. (+1/−1) lies 5.19 eV above the valence-band top and 2.41 eV below the conduction-band bottom. It takes more than one electron at once (negative U), and there the charge 0 lies 0.45 eV higher.", "Counting from the valence-band top, the study from r²SCAN's energies, in the same gap, has (+1/−1) at 5.08 eV.", "At a charge of +1, it has 4 O at 1.80 to 1.85 Å, where Be had 4 O at 1.60 to 1.66 Å. At a charge of −1, it has 3 O at 2.05 to 2.18 Å, where Be had 4 O at 1.60 to 1.66 Å (of which 1 O is now 3.78 Å away), and lies 1.8 Å off the site.", "HSE06 often makes so wide a gap too narrow, by a few tenths of an eV or, in the widest, by over 2 eV, so levels may lie further from one edge or both than is given, and one just inside the true gap may be missed."], "on_the_method": {"known_error": "Twenty donors' levels were 0.13 eV from measured ones on average, but the eight deeper than 0.1 eV were 0.3 off and the worst 1.2."}}, "run_times": {"this_property": ["Our DFT code, r²SCAN single point (32 atoms, 3×3×3 k-mesh): 12 s on 4 vCPUs (AMD EPYC).", "Our DFT code, HSE06 single point with band energies (32 atoms, 16 k-points, bands at 1 k-point): 68 s on 16 vCPUs (AMD EPYC).", "Our DFT code, r²SCAN single point with band energies (32 atoms, 48 k-points, bands at 4 k-points): 10 s on 16 vCPUs (AMD EPYC).", "Our DFT code, r²SCAN DFPT Γ-point phonons, permittivity and Born charges with their ground state (32 atoms, 3×3×3 k-mesh, further k-points of its own for the field's response): 52 s on 16 vCPUs (AMD EPYC).", "pydefect, finite-size charge corrections, 13 runs: 2 to 4 s each on 4 vCPUs, summing to 29 s.", "Its runs, timed or not, include those on the perfect crystal, and the semilocal search for the defect's structures."]}}